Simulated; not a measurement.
{"formula": "C16H16ClNO2S2", "space_group": "Pc", "property": "effective masses", "method": {"name": "r²SCAN+rVV10 without spin–orbit coupling or phonons, as the bare bands' conductivity masses, averaged over each edge's carriers at 300 K", "program": "The DFT code and BoltzTraP2 26.3.1"}, "notes": ["A carrier's mass is the harmonic mean over directions.", "The distance to the next band is the least at one k-point, among the states within 0.1 eV of the edge.", "A density-of-states mass gives the effective density of states at 300 K, and can lie under the conductivity mass where a band isn't parabolic.", "Values are capped at 50 mₑ. A heavier mass is only rough, and the interpolation's noise can make it far too light.", "Coordinates of k are in the reciprocal axes of the conventional cell.", "The remaining notes are on the crystal's structure and ground state.", "In a crystal of molecules, the gap in r²SCAN+rVV10 was typically 35 to 45% narrower than by G₀W₀ in our tests."], "structure": {"cell": {"a": 4.76, "b": 11.261, "c": 13.855, "beta": 90.58}, "sites": [["C", "2a", 0, -0.003, 0], ["C", "2a", -0.0109, 0.4469, 0.2372], ["C", "2a", -0.0001, 0.1342, 0.4725], ["C", "2a", 0.0576, 0.4661, 0.0665], ["C", "2a", 0.0452, 0.0718, 0.2993], ["C", "2a", 0.1302, 0.4981, 0.6607], ["C", "2a", 0.1578, 0.1532, 0.3784], ["C", "2a", 0.2266, 0.1319, 0.7875], ["C", "2a", 0.3481, 0.4101, 0.6719], ["C", "2a", 0.4184, 0.4137, 0.4972], ["C", "2a", 0.4403, 0.3671, 0.7694], ["C", "2a", 0.4825, 0.3705, 0.5921], ["C", "2a", 0.7216, 0.3291, 0.1257], ["C", "2a", 0.7877, 0.3608, 0.2205], ["C", "2a", 0.8508, 0.3819, 0.0479], ["C", "2a", 0.8929, 0.0741, 0.9168], ["H", "2a", 0.0394, 0.4709, 0.3112], ["H", "2a", 0.0947, 0.186, 0.5311], ["H", "2a", 0.1412, 0.2453, 0.3543], ["H", "2a", 0.2142, 0.0244, 0.0191], ["H", "2a", 0.1624, 0.0806, 0.2328], ["H", "2a", 0.382, 0.1349, 0.3894], ["H", "2a", 0.477, 0.4424, 0.818], ["H", "2a", 0.6327, 0.3152, 0.7639], ["H", "2a", 0.6503, 0.3061, 0.5974], ["H", "2a", 0.68, 0.3197, 0.2802], ["H", "2a", 0.6742, 0.0525, 0.8986], ["H", "2a", 0.7833, 0.1656, 0.4634], ["H", "2a", 0.7983, 0.3586, 0.9741], ["H", "2a", 0.8697, 0.0128, 0.0633], ["H", "2a", 0.8227, 0.0903, 0.2841], ["H", "2a", 0.9005, 0.1676, 0.9363], ["O", "2a", 0.1915, 0.49, 0.488], ["O", "2a", 0.5435, 0.3908, 0.4235], ["N", "2a", 0.0606, 0.0524, 0.8306], ["S", "2a", 0.1865, 0.2788, 0.8345], ["S", "2a", 0.4536, 0.1007, 0.7002], ["Cl", "2a", 0.4746, 0.219, 0.1054]], "relaxed_in": "r²SCAN+rVV10", "starting_structure": "a measured one from the Crystallography Open Database"}, "values": {"electron_mass_mₑ": 5.6, "electron_masses_by_direction_mₑ": {"at 2° from a": 2.0, "at 2° from the normal to the ab plane": 42, "along b": "over 50"}, "electron_density_of_states_mass_mₑ": 7.4, "effective_density_of_conduction_states_at_300_K_per_cm3": 5e+20, "conduction_bottom_at": "zone-boundary point k = (0.5, 0, 0)", "distance_to_the_next_conduction_band_eV": 0.0, "hole_mass_mₑ": 20, "hole_masses_by_direction_mₑ": {"along b": 11, "along a": 27, "normal to the ab plane": 38}, "hole_density_of_states_mass_mₑ": 13, "effective_density_of_valence_states_at_300_K_per_cm3": 1.2e+21, "valence_top_at": "zone-boundary point k = (0, 0.5, 0)", "distance_to_the_next_valence_band_eV": 0.0}, "ground_state": {"method": "r²SCAN+rVV10", "program": "dft", "energy_above_hull_meV_per_atom": 203, "magnetic_order": "none"}, "notes_on_the_results": {"notes": ["Electrons, whose edge lies at the zone-boundary point k = (0.5, 0, 0): 2.01 mₑ at 2° from a, 41.6 at 2° from the normal to the ab plane and 71 along b, with a harmonic mean of 5.59. Their density-of-states mass, with all bands and valleys, is 7.38 mₑ. At the edge's own wavevector, the next band lies 0.02 eV higher. Among the states within 0.1 eV of the edge, that vertical distance falls to zero.", "The remaining notes are on the crystal's structure and ground state.", "Its volume ends 7% smaller than in the measured structure from which it began. The calculation leaves out thermal and zero-point expansion."], "on_the_method": {"known_error": "We have no test on crystals of molecules or on bands as narrow as its electrons' and holes', whose masses depend strongly on the functional, and whose real carriers often hop as small polarons."}}, "run_times": {"this_property": ["r²SCAN+rVV10 single point with band energies, 6 runs (76 atoms, 12 k-points): from 12 s (bands at 1 k-point) to 4.4 min (bands at 184 k-points) on 16 vCPUs, summing to 14 min.", "BoltzTraP2, band interpolation and Boltzmann transport (76 atoms, 6 bands, 320 irreducible k-points): 3 s on 4 vCPUs (AMD EPYC).", "Together these used 3.8 vCPU-hours."]}}